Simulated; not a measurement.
{"formula": "Lu2Ge2O7", "space_group": "P-1", "property": "point defect", "of": {"defect": "Er on Lu's site", "site": ["Lu", "2i", 0.2313, 0.4462, 0.2434]}, "method": {"name": "HSE06 supercell at one k-point, with the atoms held where r²SCAN left them after a search in PBEsol, and corrected for its size, with the 4f electrons of Er held in the core, as many as Er³⁺ has", "program": "VASP 6.6.1, with our DFT code for the band gap and the permittivities, and pydefect 0.10.1 for the correction", "known_error": "This sort of defect wasn't checked systematically, but donors' levels deeper than 0.1 eV were 0.3 eV from measured ones on average, and anion vacancies' 0.5 eV; any level at which the 4f shell of Er gains or loses an electron is missing, and so is any charge that needs one."}, "notes": ["An electron that might trap itself beside it wasn't sought.", "The remaining notes are on the crystal's structure and ground state.", "The gap in r²SCAN is typically 20 to 30% too narrow, by our tests."], "caution": "Some of these results are doubtful; see the notes after them.", "values": {"stable_charges": null, "transition_levels": null}, "structure": {"cell": {"a": 6.583, "b": 6.795, "c": 6.824, "alpha": 83.87, "beta": 63.16, "gamma": 82.19}, "sites": [["Lu", "2i", 0.2313, 0.4462, 0.2434], ["Lu", "2i", 0.2447, 0.8444, 0.8366], ["Ge", "2i", 0.2302, 0.9387, 0.3514], ["Ge", "2i", 0.298, 0.3336, 0.7299], ["O", "2i", 0.0385, 0.9008, 0.6403], ["O", "2i", 0.1369, 0.1613, 0.9271], ["O", "2i", 0.1435, 0.4632, 0.5959], ["O", "2i", 0.2555, 0.7657, 0.1692], ["O", "2i", 0.3516, 0.5114, 0.87], ["O", "2i", 0.3921, 0.1442, 0.2453], ["O", "2i", 0.4481, 0.7937, 0.4518]], "relaxed_in": "r²SCAN", "starting_structure": "a calculated one from the Open Quantum Materials Database"}, "ground_state": {"method": "r²SCAN", "program": "our DFT code", "energy_above_hull_meV_per_atom": 46, "magnetic_order": "none"}, "notes_on_the_results": {"notes": ["Charges from +2 to −2 were calculated, in a supercell of 88 atoms whose images lie 9.9 Å apart. There, at one mean-value k-point, away from Γ, VASP relaxed 18 defect structures with PBEsol, and then, with r²SCAN, the best at each charge that the defect held. A relaxation stops, often at its first step in the second functional, once it is predicted to gain under 4 meV more in the first or 8 meV in the second, and that gain is counted. One that runs out of steps may have up to 50 meV left. The size correction (after Kumagai and Oba) uses a static permittivity of 11.0 to 14.9 by axis. Of two sites it is on the one that is lowest at a charge of 0, by 0.01 eV in PBEsol. Its other charges were started only there, and on another site its levels may differ.", "VASP then ran HSE06 on two of the defect's structures and on the perfect cell, with the atoms held. Those are the states that were stable in r²SCAN or might become so, and the hybrid hasn't tested any other charge. The valence-band top is the perfect cell's highest level, moved by r²SCAN's step from its k-point to the true top, and the gap of 5.3 eV is HSE06's by our DFT code.", "Its levels in HSE06 aren't settled, since the study in r²SCAN, with self-interaction taken out, traps a hole on it, and the hybrid binds it less than that study does, and by under 0.6 eV if at all, on a structure from that study.", "Counting from the valence-band top, the study from r²SCAN's energies, in the same gap, has (+1/0) at 0.95 eV. That study's energy at a charge of +1 isn't plain r²SCAN's, whose self-interaction tends to spread a carrier. The trapped hole's energy is taken from its orbital, as calculated in the same structure without that carrier. Not all of that study's levels are settled.", "These further numbers aren't settled. By HSE06's own states, at +1 and 0, (+1/0) lies 0.48 eV above the valence-band top.", "The remaining notes are on the crystal's structure and ground state.", "The crystal's relaxation began in space group P1 with 22 atoms in the primitive cell, and ended within 0.03 Å of the higher symmetry of space group P-1.", "The crystal lies 46 meV per atom above another structure of this formula, one built by analogy with a form of Ho₂Ge₂O₇, in space group Fd-3m.", "Another structure of this formula, a measured one (COD 1563634) in space group P4_12_12, lies 28 meV per atom below the crystal."]}, "run_times": {"this_property": ["Our DFT code, r²SCAN single point (22 atoms, 36 k-points): 20 s on 4 vCPUs (AMD EPYC).", "Our DFT code, r²SCAN single point (22 atoms, 180 k-points): 25 s on 16 vCPUs (AMD EPYC).", "Our DFT code, HSE06 single point with band energies (22 atoms, 3×3×3 k-mesh, bands at 1 k-point): 1.9 min on 16 vCPUs (AMD EPYC).", "Our DFT code, r²SCAN single point with band energies (22 atoms, 80 k-points, bands at 4 k-points): 16 s on 16 vCPUs (AMD EPYC).", "Our DFT code, r²SCAN DFPT Γ-point phonons, permittivity and Born charges with their ground state (22 atoms, 36 k-points, further k-points of its own for the field's response): 54 s on 16 vCPUs (AMD EPYC).", "pydefect, finite-size charge corrections, 23 runs: 2 to 5 s each on 4 vCPUs, summing to 56 s.", "Its runs, timed or not, include those on the perfect crystal, and the semilocal search for the defect's structures."]}}